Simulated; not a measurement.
{"formula": "Zr5Al3", "space_group": "P6_3/mcm", "property": "relaxed structure and formation energy", "method": {"name": "r²SCAN", "program": "dft", "known_error": "On alloys and other crystals with few anions or none in our tests, it missed measured formation enthalpies by 0.05 eV per atom and volumes by 1.5% on average. Its competing phases and elements may have used one too. Put on one zero, their energies agreed within 0.13 meV per atom in nine of ten, but about one magnetic run in fifty ended in another state."}, "notes": ["A learned potential took the relaxation's first steps, and DFT finished it. No distortion of lower symmetry was looked for, except any that an order of spins or orbitals brings, so the crystal may be unstable against one.", "The hull is built from a list of measured and predicted phases of these elements, in the same method. Most of those were relaxed by a learned potential and then loosely by DFT, which in a few left the potential's cell as it was.", "In our tests the cohesive energies of 22 transition metals missed by 0.4 eV per atom on average, and a compound carries its elements' errors in proportion.", "The states at the Fermi level are averaged over about 0.1 eV.", "A label such as Zr1 counts that element's sites, in the structure's order.", "The formation energy is relative to ω-Zr (lower in r²SCAN than its usual form) and fcc Al.", "A real form can lie above another if it is made at high pressure or temperature. DFT can also misrank two forms, as r²SCAN puts rutile above anatase, and hcp Co above bcc."], "caution": "Some of these results are doubtful; see the notes after them.", "values": {"formation_energy_eV_per_atom": -0.39, "energy_above_hull_meV_per_atom": 61, "cohesive_energy_eV_per_atom": 5.29, "band_gap_eV": 0.0, "states_at_fermi_level_per_eV_per_atom": 0.97, "unenhanced_sommerfeld_coefficient_mJ_per_K2_per_mol_of_atoms": 2.29, "density_g_per_cm3": 5.35, "volume_Å3_per_atom": 20.84, "magnetic_order": "antiferromagnetic", "kind_of_order_is_decided_in_this_method": false, "net_moment_μB_per_formula_unit": 0.0, "dimensions_of_bonding": 3, "is_polar": false, "nearest_neighbours_Å": {"Zr–Zr": 2.78, "Zr–Al": 2.85}, "neighbours": {"Zr1": "8 Zr (2 at 2.78 and 6 at 3.52 Å) and 6 Al at 2.92 Å", "Zr2": "5 Al (2 at 2.85 and 3 at 3.06 Å) and 10 Zr (4 at 3.42, 2 at 3.45 and 4 at 3.52 Å)", "Al": "9 Zr (2 at 2.85, 4 at 2.92 and 3 at 3.06 Å) and 2 Al at 3.30 Å"}, "lowest_mixture_of_other_formulas": [{"formula": "Zr4Al3", "space_group": "P6/mmm", "share_of_atoms": 0.7, "formation_energy_eV_per_atom": -0.512, "structure_is_from": "the Materials Project"}, {"formula": "Zr3Al", "space_group": "Pm-3m", "share_of_atoms": 0.3, "formation_energy_eV_per_atom": -0.309, "structure_is_from": "the Materials Project"}], "energy_above_that_mixture_meV_per_atom": 61}, "measured": ["Measured on Zr5Al3 (phase not stated): density 5.392 g/cm³ (X-ray density).", "Measured on Zr5Al3 (I4/mcm): formation enthalpy -384 kJ/mol (Knudsen effusion).", "Measured on Zr5Al3 (I4/mcm): formation enthalpy -0.4975 eV/atom (Knudsen effusion)."], "structure": {"cell": {"a": 8.322, "c": 5.56}, "sites": [["Zr", "4d", "1/3", "2/3", 0], ["Zr", "6g", 0.2395, 0, 0.25], ["Al", "6g", 0.6071, 0, 0.25]], "relaxed_in": "r²SCAN", "before_relaxation": {"source": "a calculated one from the Materials Project", "space_group": "P6_3/mcm", "cell": {"a": 8.345, "c": 5.542}, "sites": [["Zr", "4d", "1/3", "2/3", 0], ["Zr", "6g", 0.2389, 0, 0.25], ["Al", "6g", 0.6069, 0, 0.25]]}}, "notes_on_the_results": {"notes": ["Another structure of this formula, one from the Materials Project in space group I4/mcm, lies 38 meV per atom below the crystal. That structure has a formation energy of −0.428 eV per atom and 20.7 Å³ per atom, and is listed with 16 atoms in its primitive cell. On its own mesh of k-points, that structure's gap is zero in r²SCAN. The Materials Project or the COD lists a sample in that space group.", "The relaxed crystal is itself among the listed phases, one from the Materials Project, and the Materials Project or the COD lists a sample in its space group.", "The magnetic order is undecided, since the lowest states are too close to rank with confidence. Only some starts reach its moments, and DFT often gives such a metal moments that the real one lacks, so this one's may not be real."]}, "run_times": {"relaxation_and_ground_state": ["r²SCAN single point, 5 runs (16 atoms): from 12 s (175 k-points, light settings) to 19 s (360 k-points) on 4 vCPUs (AMD EPYC), summing to 77 s.", "r²SCAN single point, 17 runs (spin-polarised, light settings): from 8 s to 35 s (both of those: 16 atoms, 175 k-points) on 16 vCPUs (AMD EPYC), summing to 4.7 min.", "r²SCAN relaxation, 8 runs: from 11 s (16 atoms, 360 k-points, 4 steps) to 86 s (32 atoms, 100 k-points, spin-polarised, 5 steps) on 16 vCPUs (AMD EPYC), summing to 4.3 min.", "r²SCAN single point with band energies (32 atoms, 180 k-points, bands at 48 k-points, spin-polarised): 76 s on 16 vCPUs (AMD EPYC).", "Together these used 2.8 vCPU-hours."]}}